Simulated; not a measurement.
{"property": "migration barrier of a dopant or an impurity", "host": "Si3N4", "host_structure": "β-phase", "guest": "Pd", "defect": "interstitial Pd", "charge": 0, "unpaired_electrons": 0, "choice_of_charge": "A rough first look in r²SCAN tried the charges +2, +1 and 0. This one was taken as the lowest of those over part of the gap. It needn't be the stable one at a given Fermi level.", "definition": "The highest point of the lowest path that was found on which the guest can travel without end in at least one direction, counted from the defect's lowest form (a form is a relaxed local minimum), at a fixed charge and spin. As for diffusion in equilibrium, the path needn't pass through that form, though a guest that starts there has to get out of it first. The guest may take a host atom's site while that atom stays beside it (within 3.3 Å for the lowest form, unless the path has a lower one, and about 4.3 Å on the way, or 0.3 Å more in the larger cell). It leaves out the energy to form the defect, and any trapping at others.", "method": "Plane-wave PAW DFT in our DFT code, on the host's r²SCAN lattice, with the supercell fixed and all atoms free. Forms were relaxed from many starts and joined by climbing-image elastic bands, in r²SCAN at 420 eV, in 126 sites with one mean-value k-point. The search then went on from its low forms and hops in 280 sites with the Γ point. In all it took 58 relaxations and 26 bands in r²SCAN. r²SCAN's barrier is from single points on the deciding structures, at 520 eV with one mean-value k-point. HSE06's adds to each of those the change from r²SCAN to HSE06 in the 126-site cell, where both relaxed the forms and the bands. HSE06 had no search of its own. The barrier has no spin polarisation. Single points at 420 eV, with the searches' k-points, then tested the lowest form and the highest saddle against r²SCAN's triplet and, if that lay under 2.5 eV above, against a start with opposite spins. Warnings about magnetism can come from those. There is no zero-point, thermal, spin–orbit or added dispersion term.", "known_errors": "Against measured barriers of interstitials, r²SCAN missed 13 in covalent semiconductors, mostly silicon, by 0.11 eV on average (at worst 0.75 too low); 5 of H, Li and He in TiO₂, SnO₂ and In₂O₃ by 0.42 eV on average (at worst 1.15 too low); and 10 loosely measured ones, most in nitrides, by 0.43 eV on average (at worst 1.15 too low). HSE06 did about as well. None was of a halogen or in HfO₂, ZrO₂ or Al₂O₃, and a measured barrier can include trapping or be along a harder direction. The search can miss a lower form or path. A second one, with other random starts and twice the effort, moved 3 of 97 barriers by over 0.1 eV. VASP, on the same structures, came within 0.02 eV of 18 r²SCAN barriers of closed-shell defects in hosts with a gap, on average, and 0.11 at worst.", "migration_barrier_eV": {"r2SCAN": 0.27, "HSE06": 0.24}, "r2SCAN_barrier_is_for_travel": "along [0 0 1]", "directions": {"about": "These are r²SCAN's as relaxed, and those by extent count from form A. Directions and planes are in the conventional cell, and stand for their equivalents, which together may span more dimensions than one path does. All but the lowest had a lighter search, and so are upper bounds.", "r2SCAN_barriers_by_extent_of_travel_eV": {"along [0 0 1]": 0.27}}, "path": {"about": "Structures and energies here are r²SCAN's as relaxed, before the final single points, and energies count from form A. A letter stands for all of a form's copies by symmetry, and a hop may be taken either way. Up to five of the lowest forms are listed, with those on the path. Other atoms than those named may lie well off their sites.", "forms": {"A": {"r2SCAN_energy_eV": 0.0, "is": "Pd between the sites. Nearest to the guest are 3 N at 2.42 to 2.43 Å, 3 Si at 2.68 Å and at least 6 N at 2.87 Å."}, "B": {"r2SCAN_energy_eV": 4.26, "is": "Pd between the sites. Nearest to the guest are 1 N at 2.08 Å, 3 Si at 2.27 Å, 4 N at 2.29 to 2.38 Å and 3 Si at 2.48 to 2.53 Å."}, "C": {"r2SCAN_energy_eV": 5.19, "is": "Pd between the sites. Nearest to the guest are 2 N at 1.96 Å and 6 Si at 2.36 to 2.37 Å."}}, "hops": [{"hop": 1, "between": ["A", "A"], "largest_moves": "Pd by 1.4 Å", "r2SCAN_energies_along_it_eV": [0.0, 0.13, 0.27, 0.13, 0.0], "is_the_highest": true}], "a_sequence_of_hops_that_repeats": [1], "at_the_highest_saddle": "Nearest to the guest are 6 N at 2.57 Å and at least 6 Si at 2.79 Å."}, "r2SCAN_as_relaxed_by_sites_in_the_supercell_eV": {"126": 0.27, "280": 0.27, "126, for the larger cell's form and saddle": 0.27}, "structures": {"about": "The cells are the host's r²SCAN ones. The atoms are those within 4.5 Å of the guest, in Å from it, as r²SCAN relaxed them. The saddle needn't lie beside the lowest form.", "space_group": "P6_3/m (176)", "conventional_cell_ang": [[7.605, 0.0, 0.0], [-3.803, 6.587, 0.0], [0.0, 0.0, 2.906]], "supercell_ang": [[0.0, 0.0, 14.528], [15.211, 0.0, 0.0], [-7.606, 13.173, 0.0]], "lowest_form": ["Pd 0.00 0.00 0.00", "N -1.02 2.20 -0.01", "N 2.42 -0.21 -0.01", "N -1.39 -1.99 -0.01", "Si -2.43 1.14 -0.01", "Si 2.20 1.53 -0.01", "Si 0.23 -2.67 -0.01", "N -2.45 0.20 1.46", "N 1.40 2.03 1.46", "N 1.05 -2.23 1.46", "N 1.40 2.02 -1.48", "N -2.45 0.20 -1.48", "N 1.05 -2.23 -1.48", "Si -0.21 2.69 1.46", "Si -2.22 -1.52 1.46", "Si 2.43 -1.16 1.46", "Si -0.21 2.68 -1.47", "Si -2.22 -1.52 -1.47", "Si 2.43 -1.16 -1.47", "N -1.02 2.17 2.90", "N 2.39 -0.20 2.90", "N -1.37 -1.97 2.90", "N -1.02 2.17 -2.91", "N 2.39 -0.20 -2.91", "N -1.37 -1.97 -2.91", "Si -2.43 1.16 2.91", "Si 2.22 1.53 2.91", "Si 0.21 -2.69 2.91", "Si 2.22 1.53 -2.92", "Si -2.43 1.16 -2.92", "Si 0.21 -2.69 -2.92", "N -3.80 2.19 -0.01", "N 3.80 2.19 -0.01", "N 0.00 -4.39 -0.01"], "highest_saddle": ["Pd 0.00 0.00 0.00", "N -1.05 2.23 0.73", "N -2.46 0.20 -0.73", "N 1.41 2.03 -0.73", "N -1.41 -2.03 0.73", "N 2.46 -0.20 0.73", "N 1.05 -2.23 -0.73", "Si -0.22 2.69 -0.73", "Si -2.43 1.16 0.73", "Si 2.22 1.53 0.73", "Si 2.43 -1.16 -0.73", "Si -2.22 -1.53 -0.73", "Si 0.22 -2.69 0.73", "N 1.38 1.99 2.18", "N -1.03 2.19 -2.18", "N -2.41 0.20 2.18", "N 1.03 -2.19 2.18", "N 2.41 -0.20 -2.18", "N -1.38 -1.99 -2.18", "Si -0.21 2.69 2.19", "Si -2.43 1.16 -2.19", "Si 2.22 1.53 -2.19", "Si -2.22 -1.53 2.19", "Si 2.43 -1.16 2.19", "Si 0.21 -2.69 -2.19", "N -1.02 2.17 3.63", "N 2.39 -0.21 3.63", "N 1.37 1.97 -3.63", "N -1.37 -1.97 3.63", "N -2.39 0.21 -3.63", "N 1.02 -2.17 -3.63", "N 0.00 4.40 -0.73", "N -3.81 2.20 0.73", "N 3.81 2.20 0.73", "N -3.81 -2.20 -0.73", "N 3.81 -2.20 -0.73", "N 0.00 -4.40 0.73"]}, "warnings_in_any_run_including_those_set_aside": {"cutoff_below_recommended": "The cutoff of 420 eV is below the recommended 500 eV.", "lost_moment": "An atom or the cell lost its initial magnetic moment.", "changed_spin": "The magnetic moment of an atom or the cell changed by 0.1 Bohr magnetons between two SCF runs.", "neb_end_point": "The last end point is at least 0.971 eV higher than another geometry on the same side of the energy maximum, so the barrier from this end point is underestimated."}, "run_times": ["a first look at one charge, with several r²SCAN relaxations side by side, in our DFT code (127 atoms): 570 s on 16 vCPUs (AMD EPYC).", "a stretch of the search, which is many r²SCAN relaxations and elastic bands, in our DFT code, 2 runs (127 to 281 atoms): 825 to 3,293 s each on 16 vCPUs (AMD EPYC).", "r²SCAN single point, in our DFT code, 2 runs (127 atoms): 34 to 97 s each on 16 vCPUs (AMD EPYC).", "r²SCAN single point, at the higher cutoff and on the finer mesh, in our DFT code, 2 runs (281 atoms): 54 to 57 s each on 16 vCPUs (AMD EPYC).", "relaxations in r²SCAN and then in HSE06, in our DFT code (127 atoms): 92 s on 16 vCPUs (AMD EPYC).", "elastic bands in r²SCAN and then in HSE06, with their ends' relaxations, in our DFT code (127 atoms): 261 s on 16 vCPUs (AMD EPYC).", "HSE06 single point, in our DFT code (127 atoms): 71 s on 16 vCPUs (AMD EPYC).", "r²SCAN single points that test a closed shell against spin-polarised states, in our DFT code, 3 runs (127 to 281 atoms): 97 to 245 s each on 16 vCPUs (AMD EPYC)."]}